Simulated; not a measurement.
{"formula": "Rb2NaGaAs2", "space_group": "Ibam", "property": "electric field gradients and quadrupole couplings", "method": {"name": "r²SCAN+rVV10", "program": "dft", "known_error": "In our tests on 74 crystals, 83 quadrupole couplings of various elements lay typically 10% from the measured ones, and within 25% four times in five, though small ones can be far off."}, "notes": ["The gradients are for atoms at rest. Vzz is the tensor's principal value of largest size. A coupling is the size of eQVzz/h, for the isotope's tabulated quadrupole moment Q (Stone, IAEA, INDC(NDS)-0833, 2021).", "The remaining notes are on the crystal's structure and ground state.", "The gap in r²SCAN+rVV10 is typically 20 to 30% too narrow, by our tests."], "values": {"sites": {"Rb": {"Vzz_1e21_V_per_m2": -3.31, "asymmetry": 0.09, "isotope": "87Rb", "quadrupole_coupling_size_MHz": 10.7, "highest_NQR_line_MHz": 5.34}, "Na": {"Vzz_1e21_V_per_m2": 1.17, "asymmetry": 0.22, "isotope": "23Na", "quadrupole_coupling_size_MHz": 2.95, "highest_NQR_line_MHz": 1.49}, "Ga": {"Vzz_1e21_V_per_m2": -0.21, "asymmetry": 0.53, "isotope": "69Ga", "quadrupole_coupling_size_MHz": 0.85, "highest_NQR_line_MHz": 0.444}, "As": {"Vzz_1e21_V_per_m2": -14.0, "asymmetry": 0.22, "Vzz_axis": "at 88° to its shortest bond (to Ga)", "isotope": "75As", "quadrupole_coupling_size_MHz": 105, "highest_NQR_line_MHz": 53.0}}}, "structure": {"cell": {"a": 6.783, "b": 15.33, "c": 6.604}, "sites": [["Rb", "8j", 0.2352, 0.1726, 0], ["Na", "4a", 0, 0, 0.25], ["Ga", "4b", 0.5, 0, 0.25], ["As", "8j", 0.2021, 0.4101, 0]], "relaxed_in": "r²SCAN+rVV10", "starting_structure": "a calculated one, made by putting other elements into a structure from the Materials Project or the Crystallography Open Database and relaxing it with the learned potential PET-OMat"}, "ground_state": {"method": "r²SCAN+rVV10", "program": "dft", "energy_above_hull_meV_per_atom": 0, "magnetic_order": "none"}, "notes_on_the_results": {"notes": ["By Löwdin's projections, As's p orbital along the axis of Vzz holds 1.66 electrons, and the two across it 1.32 each on average. These counts move charge from anions to cations, so they compare only between sites with like neighbours, and to about 0.03 electron. In our tests such counts followed large changes of a gradient, but not always those of about 10%."]}, "run_times": {"this_property": ["r²SCAN+rVV10 single point with electric field gradients (12 atoms, 120 k-points): 39 s on 4 vCPUs (Intel Xeon).", "r²SCAN+rVV10 single point (12 atoms, 120 k-points): 48 s on 4 vCPUs (Intel Xeon).", "Together these used 5.8 vCPU-minutes."]}}